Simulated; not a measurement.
{"formula": "Zr3PN", "space_group": "Cmcm", "property": "relaxed structure and formation energy", "method": {"name": "r²SCAN", "program": "dft", "known_error": "On compounds other than oxides and halides in our tests, it missed measured formation enthalpies by 0.06 eV per atom and volumes by 1.6% on average. Its competing phases and elements may have used any of our builds. Put on one zero, their energies agreed within 0.13 meV per atom in nine of ten, but about one magnetic run in fifty ended in another state."}, "notes": ["A learned potential took the relaxation's first steps, and DFT finished it. No distortion of lower symmetry was looked for, except any that an order of spins or orbitals brings, so the crystal may be unstable against one.", "The hull is built from a list of measured and predicted phases of these elements, in the same method. Most of those were relaxed by a learned potential and then loosely by DFT, which in a few left the potential's cell as it was.", "In our tests the cohesive energies of 22 transition metals missed by 0.4 eV per atom on average, and a compound carries its elements' errors in proportion.", "The states at the Fermi level are averaged over about 0.1 eV.", "A label such as Zr1 counts that element's sites, in the structure's order.", "The formation energy is relative to ω-Zr (lower in r²SCAN than its usual form), black P (measured enthalpies usually start from red P or else from white P, which lies higher) and N₂ molecules.", "Our list of phases has no other structure of this formula, so none was compared."], "structure": {"cell": {"a": 3.452, "b": 11.055, "c": 8.421}, "sites": [["Zr", "4c", 0, 0.0639, 0.25], ["Zr", "8f", 0, 0.3654, 0.0574], ["P", "4c", 0, 0.7445, 0.25], ["N", "4a", 0, 0, 0]], "relaxed_in": "r²SCAN", "before_relaxation": {"source": "a calculated one from the Alexandria database", "space_group": "Cmcm", "cell": {"a": 3.467, "b": 11.075, "c": 8.464}, "sites": [["Zr", "4c", 0, 0.0645, 0.25], ["Zr", "8f", 0, 0.3657, 0.0579], ["P", "4c", 0, 0.7448, 0.25], ["N", "4a", 0, 0, 0]]}}, "values": {"formation_energy_eV_per_atom": -1.553, "energy_above_hull_meV_per_atom": 0, "cohesive_energy_eV_per_atom": 6.6, "band_gap_eV": 0.0, "states_at_fermi_level_per_eV_per_atom": 0.33, "unenhanced_sommerfeld_coefficient_mJ_per_K2_per_mol_of_atoms": 0.79, "density_g_per_cm3": 6.59, "volume_Å3_per_atom": 16.07, "magnetic_order": "none", "dimensions_of_bonding": 3, "is_polar": false, "nearest_neighbours_Å": {"Zr–N": 2.22, "Zr–P": 2.64}, "neighbours": {"Zr1": "2 N at 2.22 Å (143° apart), 2 P at 2.64 Å and 12 Zr at 3.21 to 3.71 Å [1 more P at 3.53 Å]", "Zr2": "2 N at 2.33 Å (96° apart), 3 P (2 at 2.72 and 1 at 2.86 Å) and 11 Zr at 3.13 to 3.71 Å", "P": "8 Zr (2 at 2.64, 4 at 2.72 and 2 at 2.86 Å)", "N": "6 Zr (2 at 2.22 and 4 at 2.33 Å)"}, "lowest_mixture_of_other_formulas": [{"formula": "Zr14P9", "space_group": "Pnnm", "share_of_atoms": 0.511, "formation_energy_eV_per_atom": -1.367, "structure_is_from": "the Materials Project"}, {"formula": "Zr2N", "space_group": "P4_2/mnm", "share_of_atoms": 0.267, "formation_energy_eV_per_atom": -1.38, "structure_is_from": "the Materials Project"}, {"formula": "ZrN", "space_group": "P6_3/mmc", "share_of_atoms": 0.222, "formation_energy_eV_per_atom": -1.953, "structure_is_from": "our own calculations"}], "energy_above_that_mixture_meV_per_atom": -53}, "notes_on_the_results": {"notes": ["Through its 2 P and 2 N, Zr1 shares edges with 6 Zr, and corners with 12 Zr (Zr–N/P–Zr 82 to 180°). Through its 3 P and 2 N, Zr2 shares edges with 9 Zr, and corners with 13 Zr (Zr–N/P–Zr 90 to 180°).", "The ZrN in the mixture lies 16 meV per atom below a measured form, which is in space group Fm-3m (COD 1538058).", "The relaxed crystal is itself among the listed phases, one from Alexandria.", "No lower state came from starting with parallel spins."]}, "run_times": {"relaxation_and_ground_state": ["The learned potential PET-MAD, first guess at the structure, which DFT may not use (10 atoms): 18 s on 4 vCPUs (AMD EPYC).", "r²SCAN single point, 5 runs (10 atoms): from 9 s (240 k-points, light settings) to 17 s (576 k-points) on 4 vCPUs (AMD EPYC), summing to 64 s.", "r²SCAN relaxation (10 atoms, 288 k-points, 5 steps): 11 s on 16 vCPUs (AMD EPYC).", "r²SCAN single point with band energies (10 atoms, 288 k-points, bands at 238 k-points): 10 s on 16 vCPUs (AMD EPYC).", "Together these used 11 vCPU-minutes."]}}